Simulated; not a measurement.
{"formula": "Fe3NiP8", "space_group": "P2/m", "property": "band gap", "method": {"name": "HSE06, without phonons or spin–orbit coupling", "program": "dft", "known_error": "In our tests HSE06 closed several narrow gaps, of up to 0.3 eV, and an optical one of 0.75 eV. A zero can also be false where the real crystal has a lower symmetry."}, "notes": ["The run keeps the crystal's symmetry, so it could miss a gap that needs orbitals or charges to order.", "The remaining notes are on the crystal's structure and ground state.", "r²SCAN puts the magnetic metals Cr, Fe and Co too low in energy beside many of their compounds, so one that has been made can seem unstable, most of all where that element is among its competing phases.", "r²SCAN can give a metal moments that are too large, or that the real one lacks, and can choose the wrong order."], "caution": "The crystal's structure or ground state is in some doubt; see the notes after the results.", "values": {"band_gap_eV": 0.0, "sizes_of_the_largest_moments_within_atomic_spheres_μB": {"Fe": 0.77}}, "structure": {"cell": {"a": 4.891, "b": 2.81, "c": 11.228, "beta": 89.96}, "sites": [["Fe", "1a", 0, 0, 0], ["Fe", "2n", 0.5, 0.5, 0.7488], ["Ni", "1c", 0, 0, 0.5], ["P", "2m", 0.1743, 0, 0.6894], ["P", "2m", 0.1767, 0, 0.1842], ["P", "2n", 0.327, 0.5, 0.9346], ["P", "2n", 0.3323, 0.5, 0.4331]], "relaxed_in": "r²SCAN", "starting_structure": "a guess, made by putting other elements into another crystal's structure, and relaxing or resizing it with learned potentials"}, "ground_state": {"method": "r²SCAN", "program": "dft", "energy_above_hull_meV_per_atom": 16, "band_gap_eV": 0.0, "magnetic_order": "antiferromagnetic", "kind_of_order_is_decided_in_this_method": false}, "notes_on_the_results": {"notes": ["The remaining notes are on the crystal's structure and ground state.", "The magnetic order is undecided, since the lowest states are too close to rank with confidence."]}, "run_times": {"this_property": ["HSE06 single point with band energies (12 atoms, 120 k-points, bands at 5 k-points, spin-polarised): 11 min on 16 vCPUs (AMD EPYC).", "HSE06 single point (12 atoms, 120 k-points, spin-polarised): 7.9 min on 16 vCPUs (Intel Xeon).", "Together these used 4.9 vCPU-hours."]}}